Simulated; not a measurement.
{"formula": "Eu2FeSbO6", "space_group": "C2/m", "property": "band gap", "method": {"name": "HSE06, without phonons or spin–orbit coupling", "program": "dft", "known_error": "In our tests HSE06 and r²SCAN disagreed on which magnets are half-metals, as on Co₂MnSi and Co₂FeSi, and we have no test of one spin's gap against measurement."}, "notes": ["HSE06 exaggerates a metal's splitting of the spins, and can make a half-metal of one that really has no such gap, or no moments.", "The calculation keeps the crystal's symmetry, so it could miss a gap that needs orbitals or charges to order, or atoms to pair.", "The remaining notes are on the crystal's structure and ground state.", "r²SCAN can make the volume of a compound of divalent Eu 5% too small. It also binds trivalent Eu too weakly, by about 0.6 eV for each Eu atom beyond its usual error, in our test against measurement.", "r²SCAN+U can choose the wrong magnetic order, or give one to a crystal that really has none.", "With a U, an order of the d orbitals can distort a crystal far more than it really does."], "caution": "Some of these results are doubtful; see the notes after them.", "values": {"band_gap_eV": 0.0, "gap_of_one_spin_eV": 3.8, "sizes_of_the_largest_moments_within_atomic_spheres_μB": {"Eu": 6.41, "Fe": 3.57}}, "structure": {"cell": {"a": 9.638, "b": 5.621, "c": 5.728, "beta": 125.47}, "sites": [["Eu", "4i", 0.2497, 0, 0.7361], ["Fe", "2a", 0, 0, 0], ["Sb", "2d", 0, 0.5, 0.5], ["O", "4i", 0.2566, 0, 0.1628], ["O", "8j", 0.0545, 0.2553, 0.3175]], "relaxed_in": "r²SCAN+U (U = 2.5 eV on Fe)", "starting_structure": "a calculated one from the Alexandria database"}, "ground_state": {"method": "r²SCAN+U", "program": "dft", "energy_above_hull_meV_per_atom": 24, "band_gap_eV": 0.0, "band_gap_with_spin_orbit_eV": 0.0, "magnetic_order": "ferrimagnetic", "kind_of_order_is_decided_in_this_method": false}, "notes_on_the_results": {"notes": ["Those differ slightly, which adds to the error of any difference between the runs, and can by itself fail a check.", "The bands touch, cross or nearly do, so any gap is under 0.05 eV.", "The band edges aren't followed once the gap has closed, so how far the bands overlap or have crossed is unknown.", "It is a half-metal in HSE06: the minority spin has a gap of 3.80 eV, with the Fermi level about 2.0 eV above the gap's lower edge.", "In r²SCAN+U it is a half-metal too.", "The remaining notes are on the crystal's structure and ground state.", "The crystal's relaxation began in space group Fm-3m with 10 atoms in the primitive cell, and didn't keep that symmetry.", "The crystal lies 24 meV per atom above another structure of this formula, one built by analogy in space group P2_1/c.", "Its Eu has a moment of about 6 μB, which marks it as trivalent, or nearly so. The real trivalent ion has no moment in its ground state, since its orbital moment, which is left out here, cancels its spin. r²SCAN+U also puts its one empty majority-spin 4f level at or just above the Fermi level, which closes any real gap or makes it far too narrow.", "The magnetic order is undecided, since the lowest states are too close to rank with confidence.", "r²SCAN puts europium's filled 4f states too high, which often closes a gap, and then makes its magnetic order unreliable. In that functional the crystal's electrons nearly fill whole bands, so the real one may well be a semiconductor."]}, "run_times": {"this_property": ["HSE06 single point with band energies, 2 runs (10 atoms, 5×5×5 k-mesh, bands at 7 k-points, spin-polarised): 4.3 to 17 min each on 16 vCPUs (Intel Xeon).", "PBEsol+U single point, 2 runs (10 atoms, 3×3×3 k-mesh, spin-polarised): 17 to 63 s each on 4 vCPUs (Intel Xeon).", "PBEsol+U search for the lowest filling of the orbitals (10 atoms, 3×3×3 k-mesh, spin-polarised, light settings): 90 s on 4 vCPUs (Intel Xeon).", "PBEsol+U single point (10 atoms, 3×3×3 k-mesh, spin-polarised): 9 s on 4 vCPUs (Intel Xeon).", "Together these used 5.9 vCPU-hours."]}}